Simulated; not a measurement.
{"formula": "Ba2YCu3O7", "space_group": "Pmmm", "property": "phonon-limited electrical resistivity", "method": {"name": "An attempt at harmonic phonons and their coupling to the electrons by linear response in r²SCAN, without spin–orbit coupling, and then at the Boltzmann equation, whose result our own script scales to the converged plasma energy", "program": "dft", "known_error": "In our tests it gave 0.35 to 1.6 times the measured resistivities of 37 compounds, and typically 0.85 times."}, "notes": ["The remaining notes are on the crystal's structure and ground state.", "Without a U, r²SCAN can turn an insulating oxide or halide with moments into a metal.", "r²SCAN can give a metal moments that are too large, or that the real one lacks, and can choose the wrong order."], "caution": "Some of these results are doubtful; see the notes after them.", "values": {"resistivity_300K_microohm_cm": null}, "structure": {"cell": {"a": 3.82, "b": 3.868, "c": 11.638}, "sites": [["Ba", "2q", 0, 0, 0.318], ["Y", "1a", 0, 0, 0], ["Cu", "1h", 0.5, 0.5, 0.5], ["Cu", "2t", 0.5, 0.5, 0.1455], ["O", "1d", 0.5, 0, 0.5], ["O", "2r", 0, 0.5, 0.1222], ["O", "2s", 0.5, 0, 0.1223], ["O", "2t", 0.5, 0.5, 0.3411]], "relaxed_in": "r²SCAN", "starting_structure": "a measured one from the Crystallography Open Database"}, "ground_state": {"method": "r²SCAN", "program": "dft", "energy_above_hull_meV_per_atom": 9, "magnetic_order": "antiferromagnetic"}, "notes_on_the_results": {"notes": ["No value is given. The ground state has moments, which a run in PBEsol didn't keep, and this calculation is of the crystal without them.", "The run's numbers follow all the same. They may be far off.", "The DFT code relaxed the crystal again in r²SCAN, where its volume is 0.2% smaller. Linear response gave its harmonic phonons and their coupling to the electrons, on a mesh that stands for a supercell 11 Å wide. The electrons' smearing of 0.4 eV, with which the phonons were calculated, can hide a weak charge-density wave. For the sums over the Fermi surface, the phonons and their coupling were interpolated onto a much denser mesh.", "By the Boltzmann equation, phonons give a perfect crystal 24.0 μΩ cm at 300 K, as the inverse of its mean conductivity. It is 21.5 along a, 13.3 along b and 333 along c.", "Carriers, in r²SCAN: a plasma energy of 3.29 eV, 0.23 states per eV per atom at the Fermi level, and a root mean square speed of 0.49 × 10⁶ m/s. The plasma energy is a root mean square over directions. It is 3.45 along a, 4.47 along b and 0.816 along c.", "Scattering: λ = 0.22, and λ_tr = 0.28 with each collision counted by how much it turns the current. Half of λ_tr comes from phonons under 38.2 meV. The lifetime, by Drude's formula, is 18.8 fs.", "In μΩ cm, the resistivity is 1207 λ_tr over the square of the plasma energy in eV, times 0.82 for how fully 300 K excites the phonons, and times 0.95 for the rest: the current favours the states that scatter least, and the bands change within kT of the Fermi level. With only the temperature and the phonons' excitation changed, as in Ziman's formula, it rises by 0.456% per K at 300 K, and falls to 1.85 μΩ cm at 77 K, where that formula errs high. Half of the resistivity at 77 K comes from phonons under 16.5 meV.", "The mean free path, weighted by the current, is 10.0 nm. A square wire 8 nm wide along b, the best of three directions at right angles, would have 18.7 μΩ cm, if its walls scatter every electron diffusely. Wires in other directions may differ: in our two tests on cubic metals, they gave up to 7% more in NiAl, and about twice as much in ReO₃.", "By Drude's formula, the resistivity is scaled from the plasma energy on the Fermi surface's mesh to the converged one. The mean free path isn't scaled, and its change with the mesh isn't given. With an eighth of the points on the mesh for the Fermi surface, the resistivity comes out 2% higher, and changes by up to 3% along single directions, and the wire's differs by 1%. The full mesh's density of states is within 3% of the converged one. The phonons' own mesh wasn't refined. The phonons were calculated directly at none of the wavevectors that would double the primitive cell, so an instability there could be missed."]}, "run_times": {"this_property": ["r²SCAN single point (13 atoms, 50 k-points): 15 s on 4 vCPUs (Intel Xeon).", "r²SCAN single point (13 atoms, 486 k-points): 7 s on 16 vCPUs (AMD EPYC).", "r²SCAN relaxation (13 atoms, 240 k-points, 5 steps): 11 s on 16 vCPUs (AMD EPYC).", "r²SCAN DFPT electron–phonon coupling with its ground state, Boltzmann resistivity and Eliashberg equations (13 atoms, 243 k-points, 9-point q-mesh, 4,608-point fine k- and q-mesh): 54 min on 60 vCPUs (Intel Xeon).", "Together these used 54 vCPU-hours."]}}